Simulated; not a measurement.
{"formula": "Ca2LaCu2Zn2Si4", "space_group": "Immm", "property": "Bader charges", "method": {"name": "r²SCAN, with Bader's analysis of the density", "program": "our DFT code", "known_error": "In our tests on over 100 crystals, our DFT code's and VASP's mean charges of an element differed by 0.01 e in the median, and by about 0.3 e at most, in perchlorates, where our DFT code's match a calculation with all the electrons."}, "notes": ["A Bader charge is not an oxidation state: in a salt it's usually smaller, and in an alloy it also counts how the atoms share the space.", "Our own script averages the atoms' charges, and gives any maximum of the density on a bond between two like atoms of a non-metal or metalloid to those atoms.", "Electrons between the atoms, as in an electride, count as an atom's unless the density has a maximum there."], "structure": {"cell": {"a": 4.133, "b": 4.192, "c": 24.497}, "sites": [["Ca", "4i", 0, 0, 0.1462], ["La", "2b", 0, 0.5, 0.5], ["Cu", "4i", 0, 0, 0.4048], ["Zn", "4j", 0.5, 0, 0.2504], ["Si", "4i", 0, 0, 0.3105], ["Si", "4j", 0.5, 0, 0.4503]], "relaxed_in": "r²SCAN", "starting_structure": "a calculated one from the Open Quantum Materials Database"}, "values": {"mean_charges_e": {"Ca": 1.41, "La": 1.52, "Cu": -0.6, "Zn": 0.05, "Si": -0.81}, "mean_basin_volumes_Å3": {"Ca": 13.9, "La": 21.6, "Cu": 19.3, "Zn": 16.1, "Si": 23.0}}, "ground_state": {"method": "r²SCAN", "program": "our DFT code", "energy_above_hull_meV_per_atom": 57, "magnetic_order": "none"}, "run_times": {"this_property": ["Our DFT code, r²SCAN single point with Bader charges (11 atoms, 384 k-points): 45 s on 4 vCPUs (AMD EPYC)."]}}